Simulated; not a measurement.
{"formula": "AmSI", "space_group": "R-3m", "property": "one free layer's structure and bands, and the energy to peel it off the crystal", "method": {"name": "r²SCAN+rVV10, with HSE06 for the gap that is marked so", "program": "our DFT code", "known_error": "Layers with moments or a Hubbard U are all but untested against measurement, and in our tests of r²SCAN+rVV10 on others its exfoliation energies lay within the wide scatter of measurements for three crystals and 35% under the one measurement for a fourth, the gaps of 11 monolayers were on average a fifth narrower than tunnelling spectra give on a substrate (which itself narrows them), and the ionisation energies of three dichalcogenides were within 0.15 eV of the usual values on a substrate, so that with the narrow gaps their affinities came out 0.4 to 0.6 eV too large, while wide-gap BN's ionisation energy was 1.5 eV too small. Those tests were all without HSE06."}, "notes": ["Here k is in the reciprocal vectors of the layer's cell.", "The f electrons may fill other orbitals in each run in HSE06 or with spin–orbit coupling, which isn't checked, so those gaps are less sure.", "The layer's other figures leave out spin–orbit coupling.", "The free layer keeps the order of spins that it has within the crystal, and no other was tried.", "With f moments and little or no gap, the free layer can settle with other f orbitals filled than the crystal has, which isn't checked directly, and which probably made an exfoliation energy about 75% too large in one test.", "The shortest contact between the crystal's layers is I–I.", "The layer was relaxed with about 14 Å of vacuum between its images, keeping its symmetry, and wasn't tested for distortions or unstable vibrations. Its cell is converged to about 0.3% by its stress, with any steps made between relaxations in fixed cells.", "The space group and the ground state are the bulk crystal's, as are the sizes of the errors in the later notes, though their warnings about the method hold for the layer too.", "The remaining notes are on the crystal's structure and ground state.", "Nearly all the compounds of Am from which the hull is built are copies of like elements' compounds, so a missing competing phase is likelier than usual.", "A partly filled 5f shell has several states in r²SCAN, and a calculation can end in one that is up to 0.1 eV per atom above the lowest, with another gap and another ranking of the magnetic orders. In our tests against measurement, r²SCAN bound trivalent americium too weakly, by about 0.8 eV for each Am atom, and tetravalent by 0.4. So it can make americium divalent where it really isn't.", "The ground state's moments on americium are the spins alone, without the orbital moments that spin–orbit coupling brings. In trivalent americium, the usual kind, the orbital moment cancels the spin, so americium may really have no moment.", "r²SCAN puts the filled 5f levels of americium too high and the empty ones too low, so the real gap may be much wider than r²SCAN's.", "The ground state's two gaps alone don't show whether spin–orbit coupling has inverted the bands.", "r²SCAN+rVV10 can choose the wrong magnetic order, or give one to a crystal that really has none."], "caution": "Some of these results are doubtful; see the notes after them.", "structure": {"free_layer": {"layer_group_in_its_standard_setting": "p-3m1", "cell": {"a": 4.569, "b": 4.569, "gamma": 120.0}, "columns": ["element", "x", "y", "height_Å", "moment_within_its_sphere_μB"], "atoms": [["Am", 0.6667, 0.3333, -1.8, 5.84], ["Am", 0.3333, 0.6667, 1.8, 5.84], ["S", 0.3333, 0.6667, -1.018, -0.13], ["S", 0.6667, 0.3333, 1.018, -0.13], ["I", 0.0, 0.0, -3.753, -0.07], ["I", 0.0, 0.0, 3.753, -0.07]], "relaxed_in": "r²SCAN+rVV10"}, "bulk_crystal": {"cell": {"a": 4.569, "c": 32.29}, "sites": [["Am", "6c", 0, 0, 0.111], ["S", "6c", 0, 0, 0.1983], ["I", "6c", 0, 0, 0.3839]], "relaxed_in": "r²SCAN+rVV10", "starting_structure": "a guess, made by putting other elements into another crystal's structure, with its cell estimated from like compounds, by learned potentials and a fit to DFT's volumes"}}, "values": {"exfoliation_energy_meV_per_Å2": 13.1, "exfoliation_energy_meV_per_atom": 39, "layer_band_gap_eV": 0.18, "layer_gap_is_direct": null, "layer_least_direct_gap_within_one_spin_eV": 0.19, "layer_least_direct_gap_at": "a point 0.2 of the way from Γ to M", "layer_band_gap_hse06_eV": 1.8, "layer_band_gap_with_spin_orbit_eV": 0.14, "layer_ionisation_energy_eV": 5.69, "layer_electron_affinity_eV": 5.52, "layer_magnetic_order": "ferromagnetic", "layer_net_moment_μB_per_formula_unit": 6.0, "layer_thickness_between_outermost_nuclei_Å": 7.51, "layer_strain_when_freed_percent": 0.0, "layer_spacing_in_the_crystal_Å": 10.76, "shortest_contact_between_layers_Å": 4.2}, "ground_state": {"method": "r²SCAN+rVV10", "program": "our DFT code", "energy_above_hull_meV_per_atom": 8, "magnetic_order": "ferromagnetic", "kind_of_order_is_decided_in_this_method": false}, "notes_on_the_results": {"notes": ["The layer's gap comes out indirect, with its valence top at a point near k = (0.08, 0.03) and its conduction bottom at Γ, but by under 0.1 eV, too little for the method to settle.", "In HSE06, by our DFT code, at the same positions and without spin–orbit coupling, the layer's gap is 1.80 eV. With americium this gap may depend on the code: in our one test, of its diiodide, VASP's was 0.4 eV narrower than our DFT code's. The crystal's gap in HSE06 is 1.58 eV.", "In our DFT code's r²SCAN+rVV10, the layer's gap is 0.14 eV with spin–orbit coupling and 0.18 eV without. The gaps alone don't show whether it has inverted the bands. The run with the coupling was started with the spins along the layer's normal.", "The remaining notes are on the crystal's structure and ground state.", "The magnetic order is undecided, since the lowest states are too close to rank with confidence.", "The gap depends on the order: in r²SCAN+rVV10 and on the same k-points, another state, with opposed spins and no net moment, has a gap of 0.20 eV."]}, "run_times": {"this_property": ["Our DFT code, r²SCAN+rVV10 single point, 4 runs (6 atoms, 1,008 k-points, spin-polarised): 1.8 to 8.9 min each on 16 vCPUs (Intel Xeon), summing to 16 min.", "Our DFT code, r²SCAN+rVV10 single point, 2 runs (6 atoms, spin-polarised, cell with vacuum): 43 s (49 k-points) and 82 s (144 k-points) on 4 vCPUs (Intel Xeon).", "Our DFT code, r²SCAN+rVV10 relaxation in a fixed cell (6 atoms, 144 k-points, spin-polarised, cell with vacuum, 4 steps): 3.0 min on 16 vCPUs (Intel Xeon).", "Our DFT code, r²SCAN+rVV10 single point with band energies, 4 runs (6 atoms, 49 k-points, spin-polarised, cell with vacuum): from 18 s to 34 s (both of those: bands at 25 k-points) on 16 vCPUs (Intel Xeon), summing to 1.7 min.", "Our DFT code, r²SCAN+rVV10 single point with band energies (6 atoms, 36 k-points, bands at 15 k-points, spin-polarised, cell with vacuum): 53 s on 4 vCPUs (Intel Xeon).", "Our DFT code, HSE06 single point with band energies, 4 runs (6 atoms, spin-polarised): from 92 s (25 k-points, bands at 3 k-points, cell with vacuum) to 3.9 min (49 k-points, bands at 7 k-points) on 16 vCPUs (Intel Xeon), summing to 11 min.", "Our DFT code, PBEsol+U single point, 4 runs (6 atoms, 16 k-points, spin-polarised): from 7 s to 14 s (cell with vacuum) on 4 vCPUs (Intel Xeon), summing to 39 s.", "Our DFT code, PBEsol+U search for the lowest filling of the orbitals, 2 runs (6 atoms, 16 k-points, spin-polarised, light settings): 18 s and 23 s (cell with vacuum) on 4 vCPUs (Intel Xeon).", "Our DFT code, r²SCAN+rVV10+SOC single point with band energies, 2 runs (6 atoms, 36 k-points, cell with vacuum): 89 s (bands at 15 k-points) and 2.2 min (with a search for the band edges over many further k-points) on 16 vCPUs (Intel Xeon).", "Together these used 9.5 vCPU-hours."]}}